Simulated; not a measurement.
{"formula": "CaAl2", "space_group": "Fd-3m", "property": "orbital make-up of the electronic states", "method": {"name": "r²SCAN, with Löwdin's projections of the states", "program": "our DFT code", "known_error": "In our tests on 61 crystals, our DFT code and VASP agreed within 0.05 eV on a centre and 1 point on a share nine times in ten, but another choice of orbitals often changes a share by 10 to 60% of itself, and typically moves a centre by 0.1 eV, or by 0.3 for an early metal's d and 0.7 for a metal's p."}, "notes": ["Our DFT code projects the states on free atoms' orbitals, made orthogonal by Löwdin's method, and our own script averages over energy, so counts and shares are approximate.", "A shell's centre is the mean energy of the middle 80% of its filled states, over all its element's atoms, and its marks are the means around their 10% and 90% points. Its count includes its share of the bonds, so a formally empty shell has one too.", "Energies are from the Fermi level, and states are counted down to −17 eV. A shell may have gaps between its marks, so its centre is a mean and needn't be a level. Weight in a distant band can pull a mark far out, and the centre too.", "Densities of states are of both spins, and are converged to about 5%, except beside narrow peaks and in dips. Those at the Fermi level are averaged over about 0.1 eV, so beside a steep edge they take in its tail.", "The rest of the states lies in shells that aren't named, such as most elements' outer s, or in no orbital, as between the atoms. Most metals' empty p shells aren't projected on, so their neighbours' counts and shares take in part of that weight.", "The empty d shell of Ca is projected on for the shares, and not for the counts.", "The d shell of Ca is wide enough to take in part of the neighbours' states, so its weight at the Fermi level can be too high."], "caution": "The crystal's structure or ground state is in some doubt; see the notes after the results.", "values": {"filled_shells": {"Al 3p": {"electrons_per_atom": 2.6, "centre_eV": -2.78, "lower_mark_eV": -6.7, "upper_mark_eV": -0.5}}, "states_at_the_fermi_level_per_eV_per_atom": 0.41, "mean_states_per_eV_per_atom_in_ranges_from_the_fermi_level": {"−1.5 to 0 eV": 0.47, "−0.3 to 0 eV": 0.55, "0 to 0.3 eV": 0.37, "0 to 1.5 eV": 0.36}, "shares_at_the_fermi_level_percent": {"Al 3p": 52, "Ca 3d": 30, "the rest": 18}, "states_at_the_fermi_level_per_eV_per_atom_of_its_element": {"Ca 3d": 0.37, "Al 3p": 0.32}}, "structure": {"origin_choice": 2, "cell": {"a": 7.983}, "sites": [["Ca", "8a", 0.125, 0.125, 0.125], ["Al", "16d", 0.5, 0.5, 0.5]], "relaxed_in": "r²SCAN", "starting_structure": "a measured one from the Crystallography Open Database"}, "ground_state": {"method": "r²SCAN", "program": "our DFT code", "energy_above_hull_meV_per_atom": 0, "magnetic_order": "none"}, "notes_on_the_results": {"notes": ["Within 1.5 eV of the Fermi level the density of states, per eV and atom and averaged over about 0.1 eV, is highest (0.61) at −0.25 eV. It stays above half of that from −2.73 to +0.97 eV. Within 1.5 eV of the Fermi level it is lowest (0.21) at +1.20 eV.", "The remaining notes are on the crystal's structure and ground state.", "Learned potentials relaxed some other structures of this formula and put them higher, and DFT didn't calculate them, so one may still be lower."]}, "run_times": {"this_property": ["Our DFT code, r²SCAN single point with density of states, 2 runs (6 atoms, 8×8×8 k-mesh, 14×14×14 k-mesh for the density of states): 5 to 8 s each on 4 vCPUs.", "Of these, the runs added for the analysis of the shells used 32 vCPU-seconds.", "Of these, the runs added for the analysis of the Fermi level used 20 vCPU-seconds."]}}